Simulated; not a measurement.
{"formula": "KLiSnSe2", "space_group": "C2/m", "property": "Bader charges", "method": {"name": "r²SCAN+rVV10, with Bader's analysis of the density", "program": "our DFT code", "known_error": "In our tests on over 100 crystals, our DFT code's and VASP's mean charges of an element differed by 0.01 e in the median, and by about 0.3 e at most, in perchlorates, where our DFT code's match a calculation with all the electrons."}, "notes": ["Sites are numbered by element in the order of the structure's list, and are given only where an element's atoms differ by 0.05 e or more.", "A Bader charge is not an oxidation state: in a salt it's usually smaller, and in an alloy it also counts how the atoms share the space.", "Our own script averages the atoms' charges, and gives any maximum of the density on a bond between two like atoms of a non-metal or metalloid to those atoms.", "The values leave out spin–orbit coupling.", "The remaining notes are on the crystal's structure and ground state.", "The gap in r²SCAN+rVV10 is typically 20 to 30% too narrow, by our tests."], "caution": "The crystal's structure or ground state is in some doubt; see the notes after the results.", "values": {"mean_charges_e": {"K": 0.82, "Li": 0.87, "Sn": 0.72, "Se": -1.2}, "charges_of_unlike_sites_e": {"Se1": -1.07, "Se2": -1.33}, "mean_basin_volumes_Å3": {"K": 23.4, "Li": 3.5, "Sn": 31.7, "Se": 41.4}}, "structure": {"cell": {"a": 15.372, "b": 4.121, "c": 9.262, "beta": 105.33}, "sites": [["K", "4i", 0.1438, 0, 0.2571], ["Li", "4i", 0.2005, 0, 0.9087], ["Sn", "4i", 0.4386, 0, 0.3165], ["Se", "4i", 0.1639, 0, 0.6219], ["Se", "4i", 0.37, 0, 1.0218]], "relaxed_in": "r²SCAN+rVV10", "starting_structure": "a calculated one from the Alexandria database"}, "ground_state": {"method": "r²SCAN+rVV10", "program": "our DFT code", "energy_above_hull_meV_per_atom": 48, "magnetic_order": "none"}, "notes_on_the_results": {"notes": ["The remaining notes are on the crystal's structure and ground state.", "The crystal's relaxation moved far from the starting structure."]}, "run_times": {"this_property": ["Our DFT code, r²SCAN+rVV10 single point with Bader charges (10 atoms, 144 k-points): 14 s on 16 vCPUs (Intel Xeon)."]}}